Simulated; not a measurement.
{"material": "amorphous SiO₂/largely crystalline HfO₂ with an oxide layer of 50% Al and 50% Ba", "family": "dipole layers between amorphous silica and largely crystalline hafnia", "design": {"dopant": "Ba", "codopant": "Al", "share": 50}, "added_cations_1e14_per_cm2": {"Al": 3.63, "Ba": 3.63}, "method": "Learned potentials made this structure. NEP89 quenched the two films, and PET-MAD relaxed them, and then, with every mass set to 25 u, melted the middle of the stack at 5000 K, held it at 3200 K for 4.5 ps, cooled it to 1400 K in 9 ps and then to 100 K, and relaxed it. r²SCAN at 500 eV (PAW, Γ point, dipole correction) then relaxed it for up to 12 steps, towards 0.12 eV/Å. Atoms tagged 0 stayed where the potentials put them, and those tagged 2 moved as one body. The undoped stacks' and crystalline oxides' values were calculated beforehand in the DFT code, with the same PAW files. A threshold shift is the vacuum step of a blank, which is the same stack with a layer of HfO₂, less this stack's.", "check_against_measurements": "This method missed its check: for six elements, differences between mean shifts were 0.32 V off, where 0.25 was allowed and predicting no change gives 0.44. That supports a large change's direction, and not its size. The other quantities are unchecked. Measured with Al alone, in other stacks: +40 mV for each 10¹⁴/cm² (Suarez-Segovia et al., IEEE Electron Device Letters), and +0.12 V for 0.56 nm of its oxide (Zheng et al., IEEE Transactions on Electron Devices, 2022). No measured shift was compared for Ba.", "limits": "There is no silicon channel, gate metal or fixed charge, and the layer was put at the interface by hand. The potentials have no explicit long-range electrostatics. PET-MAD's energies favour large dipoles more than r²SCAN's do, so it probably exaggerates differences between layers. The slab's free faces can set its gap. The melt's height is fixed by an assumed volume for each oxide, which the added thickness mostly repeats.", "note": "This is one small glass. Its step scatters from glass to glass by 0.6 to 1.2 V, depending on the layer, so only the mean of many is a prediction. A state's shares are as the DFT code divides it among the atoms, and another division would give other shares.", "zero_of_the_shifts": "The blank only adds HfO₂ to HfO₂, which should shift nothing, yet its vacuum step lies 0.26 ± 0.05 V from that of the stack with no layer, for an unknown cause. So the zero of these shifts is unsure by about that much, and those from the blank were mostly more negative than the measured ones.", "threshold_shift_of_all_cells_V": {"mean": -0.695, "standard_error": 0.081, "cells": 128, "mean_from_the_stack_with_no_layer": -0.43}, "r2SCAN": {"vacuum_step_hafnia_less_silica_eV": -0.713, "slab_gap_eV": 3.972, "highest_filled_state_shares": {"Si": 0.0, "O": 0.93, "Hf": 0.04, "Al": 0.0, "Ba": 0.03}, "lowest_empty_state_shares": {"Si": 0.0, "O": 0.39, "Hf": 0.61, "Al": 0.0, "Ba": 0.0}, "threshold_shift_V": -1.128, "largest_force_left_eV_per_angstrom": 1.724, "dopants": {"Al": {"effective_coordination_number": 4.41, "oxygen_bond_angstrom": 1.809, "share_of_its_oxygens_on_Si": 0.41, "share_of_its_oxygens_on_Hf": 0.53}, "Ba": {"effective_coordination_number": 6.44, "oxygen_bond_angstrom": 2.789, "share_of_its_oxygens_on_Si": 0.54, "share_of_its_oxygens_on_Hf": 0.58}}, "Si_O_Si_bridges": 41, "oxygens_on_one_Si": 14, "O_O_bonds": 0}, "structure_from_the_learned_potentials": {"cell_angstrom": [10.5, 10.5, 29.0], "elements": "Si O O O O Si Si O O O Si O Si O O Si Si O Si Si O O O O O O O Si O O Si O O O O O O O Si O Si Si O O Si O Si O O O O Si O O O O Si O O O Si O O Si O O Si O O Si Si Si O O O O Hf O O Hf Hf O O O O O Hf O O O O O Hf O O O Hf O O O O O O Hf O O Hf Hf Hf O O O O O Hf O O Hf Hf Hf O O Hf O O Hf O O O O Hf Hf O O Hf O Hf O Hf Hf O Hf Hf O O Al O Ba Ba Ba O O Al O O O O Al O Al Ba O", "tags": "111110100100100011010101010011010011110010011010100100100001111001011011112111211211121112121122212211112122121221111112222221212122112222122222111111111111111111", "positions_angstrom": [[6.497, 6.716, 12.846], [7.077, 5.427, 12.085], [1.968, 8.933, 11.988], [9.302, 9.733, 12.084], [5.464, 0.234, 12.571], [1.683, 9.349, 5.855], [9.29, 6.582, 9.555], [3.358, 4.165, 8.451], [4.925, 0.256, 5.613], [8.666, 7.692, 10.527], [9.61, 0.079, 6.04], [5.833, 0.377, 8.08], [2.221, 2.405, 11.322], [0.012, 7.313, 8.732], [5.95, 8.423, 5.283], [5.747, 9.278, 8.35], [7.45, 2.279, 9.81], [4.444, 4.867, 11.642], [7.364, 8.308, 6.128], [4.881, 2.049, 16.57], [2.105, 6.207, 7.699], [0.78, 2.977, 10.805], [8.967, 1.576, 5.862], [8.942, 8.024, 18.059], [4.511, 8.769, 7.404], [5.882, 9.146, 9.967], [7.072, 8.589, 7.711], [4.584, 9.181, 5.81], [8.646, 2.242, 10.905], [3.84, 10.245, 10.597], [1.116, 0.447, 8.16], [4.048, 3.463, 16.598], [8.209, 4.13, 6.552], [3.106, 8.949, 5.132], [1.552, 7.627, 14.439], [5.995, 6.382, 14.332], [5.21, 7.344, 11.97], [6.479, 1.062, 10.405], [8.014, 2.541, 6.784], [8.266, 6.064, 8.452], [9.053, 8.144, 12.023], [0.682, 6.831, 7.327], [0.907, 7.991, 6.249], [1.92, 0.893, 11.876], [5.43, 10.434, 10.919], [1.533, 2.036, 8.145], [6.024, 1.518, 13.507], [8.243, 2.182, 8.356], [1.629, 5.243, 10.209], [2.145, 10.183, 7.167], [6.48, 2.259, 6.376], [2.278, 10.121, 10.95], [10.131, 0.107, 7.597], [10.202, 5.732, 6.671], [6.543, 3.582, 9.951], [7.892, 6.78, 5.958], [8.597, 5.654, 6.902], [3.987, 2.076, 7.185], [8.492, 9.428, 5.72], [10.448, 7.396, 12.426], [0.419, 4.563, 11.061], [3.701, 6.554, 9.784], [9.638, 5.221, 10.364], [5.31, 1.259, 6.817], [0.48, 10.253, 5.161], [3.241, 2.273, 10.04], [3.064, 2.584, 8.383], [1.351, 10.252, 9.625], [7.798, 7.763, 13.004], [2.675, 5.5, 9.018], [4.018, 6.392, 11.378], [1.511, 7.611, 12.831], [0.444, 9.639, 16.243], [8.867, 0.098, 18.178], [2.001, 9.249, 22.054], [7.605, 1.224, 13.799], [7.289, 9.088, 18.654], [10.407, 1.912, 13.52], [8.999, 9.249, 22.053], [3.768, 9.447, 17.954], [1.944, 6.786, 19.569], [3.751, 8.923, 23.867], [3.288, 8.921, 16.135], [3.644, 5.409, 20.151], [0.212, 0.387, 20.134], [1.996, 1.277, 21.852], [9.04, 1.128, 12.421], [0.258, 5.312, 20.241], [1.425, 7.76, 17.702], [5.5, 3.998, 22.053], [7.174, 2.555, 19.888], [9.001, 4.001, 22.056], [5.544, 6.581, 19.597], [3.813, 0.934, 17.024], [3.75, 1.23, 23.807], [0.249, 6.482, 23.817], [3.752, 10.362, 22.336], [5.62, 10.191, 18.32], [7.25, 6.481, 23.812], [2.001, 4.001, 22.051], [7.288, 7.844, 20.167], [7.263, 0.045, 20.231], [3.83, 0.092, 20.202], [5.557, 1.286, 19.648], [0.253, 3.671, 23.866], [3.728, 7.809, 19.272], [5.5, 7.777, 23.443], [0.249, 10.364, 22.337], [7.383, 4.003, 18.399], [7.249, 3.671, 23.868], [9.441, 2.926, 18.662], [0.249, 8.925, 23.866], [8.998, 1.277, 21.856], [3.933, 2.542, 19.65], [3.463, 4.103, 18.503], [1.808, 5.271, 18.199], [1.966, 10.295, 18.429], [8.878, 1.368, 19.776], [9.054, 6.695, 19.741], [8.999, 7.777, 23.443], [9.001, 6.528, 21.858], [3.751, 6.481, 23.815], [5.499, 2.526, 23.442], [5.498, 1.276, 21.856], [0.25, 1.231, 23.809], [2.157, 1.276, 19.769], [7.248, 8.922, 23.867], [9.232, 5.342, 18.237], [5.498, 6.524, 21.859], [6.103, 7.612, 17.92], [9.0, 2.526, 23.442], [1.999, 7.778, 23.446], [6.065, 2.195, 17.685], [7.334, 5.354, 20.11], [0.25, 5.116, 22.343], [5.501, 9.248, 22.05], [3.751, 5.115, 22.341], [7.251, 1.23, 23.813], [0.118, 9.332, 18.281], [7.25, 5.113, 22.341], [1.999, 6.528, 21.862], [2.0, 2.526, 23.438], [7.251, 10.364, 22.339], [3.75, 3.672, 23.866], [1.549, 2.954, 18.875], [0.908, 3.395, 13.64], [5.25, 1.646, 14.978], [3.876, 4.885, 14.391], [2.345, 0.757, 14.803], [9.337, 2.079, 16.036], [1.185, 3.323, 15.32], [0.333, 4.716, 12.66], [1.64, 8.332, 16.038], [5.821, 2.909, 12.766], [2.684, 6.565, 12.368], [2.511, 3.089, 12.777], [0.26, 7.955, 19.921], [0.241, 4.272, 18.749], [5.456, 4.92, 18.395], [6.046, 4.148, 11.52], [8.077, 6.408, 15.833], [7.74, 4.016, 16.475]]}, "structure_after_r2SCAN": {"cell_angstrom": [10.5, 10.5, 29.0], "elements": "Si O O O O Si Si O O O Si O Si O O Si Si O Si Si O O O O O O O Si O O Si O O O O O O O Si O Si Si O O Si O Si O O O O Si O O O O Si O O O Si O O Si O O Si O O Si Si Si O O O O Hf O O Hf Hf O O O O O Hf O O O O O Hf O O O Hf O O O O O O Hf O O Hf Hf Hf O O O O O Hf O O Hf Hf Hf O O Hf O O Hf O O O O Hf Hf O O Hf O Hf O Hf Hf O Hf Hf O O Al O Ba Ba Ba O O Al O O O O Al O Al Ba O", "tags": "111110100100100011010101010011010011110010011010100100100001111001011011112111211211121112121122212211112122121221111112222221212122112222122222111111111111111111", "positions_angstrom": [[6.76, 6.841, 12.855], [7.334, 5.522, 12.111], [2.168, 8.915, 11.824], [9.777, 9.812, 11.863], [5.812, 0.083, 12.454], [1.683, 9.349, 5.855], [9.281, 6.611, 9.546], [3.358, 4.165, 8.451], [4.925, 0.256, 5.613], [8.744, 7.795, 10.464], [9.61, 0.079, 6.04], [5.833, 0.377, 8.08], [2.22, 2.476, 11.402], [0.012, 7.313, 8.732], [5.95, 8.423, 5.283], [5.747, 9.278, 8.35], [7.52, 2.327, 9.813], [4.676, 4.82, 11.686], [7.364, 8.308, 6.128], [5.615, 2.01, 16.109], [2.105, 6.207, 7.699], [0.68, 2.999, 11.01], [8.967, 1.576, 5.862], [9.721, 7.955, 17.366], [4.511, 8.769, 7.404], [5.823, 9.136, 9.953], [7.072, 8.589, 7.711], [4.584, 9.181, 5.81], [8.793, 2.178, 10.799], [3.897, 10.504, 10.666], [1.116, 0.447, 8.16], [4.665, 3.324, 15.923], [8.209, 4.13, 6.552], [3.106, 8.949, 5.132], [1.909, 7.558, 14.226], [6.448, 6.548, 14.367], [5.366, 7.294, 11.989], [6.465, 1.15, 10.273], [8.014, 2.541, 6.784], [8.266, 6.064, 8.452], [9.274, 8.298, 11.899], [0.682, 6.831, 7.327], [0.907, 7.991, 6.249], [1.707, 0.93, 11.816], [5.529, 10.48, 10.853], [1.533, 2.036, 8.145], [6.604, 1.354, 13.16], [8.243, 2.182, 8.356], [1.63, 5.149, 10.187], [2.145, 10.183, 7.167], [6.48, 2.259, 6.376], [2.345, 10.199, 10.915], [10.131, 0.107, 7.597], [10.202, 5.732, 6.671], [6.755, 3.719, 9.962], [7.892, 6.78, 5.958], [8.597, 5.654, 6.902], [3.987, 2.076, 7.185], [8.492, 9.428, 5.72], [10.618, 7.435, 12.352], [0.411, 4.646, 11.13], [3.796, 6.458, 9.759], [9.644, 5.289, 10.42], [5.31, 1.259, 6.817], [0.48, 10.253, 5.161], [3.145, 2.351, 10.075], [3.064, 2.584, 8.383], [1.392, 10.264, 9.604], [8.038, 7.954, 12.893], [2.675, 5.5, 9.018], [4.222, 6.306, 11.337], [1.72, 7.608, 12.646], [1.237, 9.804, 15.808], [9.698, 0.011, 17.596], [2.904, 9.129, 21.315], [8.202, 1.061, 13.193], [8.133, 9.043, 17.999], [10.691, 2.161, 13.687], [9.902, 9.129, 21.314], [4.911, 9.276, 17.424], [2.686, 6.661, 18.885], [4.654, 8.802, 23.128], [4.078, 8.866, 15.671], [4.518, 5.306, 19.495], [1.108, 0.335, 19.398], [2.899, 1.156, 21.114], [9.896, 1.261, 12.048], [1.138, 5.122, 19.361], [2.035, 7.603, 17.093], [6.403, 3.877, 21.314], [8.09, 2.522, 19.2], [9.904, 3.881, 21.317], [6.274, 6.567, 18.971], [4.583, 0.981, 16.862], [4.652, 1.11, 23.068], [1.152, 6.362, 23.078], [4.654, 10.242, 21.597], [6.71, 10.41, 17.424], [8.153, 6.361, 23.073], [2.904, 3.88, 21.312], [8.099, 7.704, 19.417], [8.14, -0.022, 19.534], [4.846, -0.064, 19.428], [6.455, 1.28, 18.979], [1.156, 3.551, 23.127], [4.428, 7.716, 18.781], [6.402, 7.656, 22.704], [1.152, 10.244, 21.598], [8.232, 4.012, 17.699], [8.152, 3.551, 23.129], [10.283, 2.842, 17.83], [1.152, 8.804, 23.127], [9.9, 1.157, 21.117], [4.789, 2.492, 19.185], [4.36, 3.991, 17.947], [2.828, 5.188, 17.424], [2.89, 9.973, 17.905], [9.784, 1.378, 19.082], [9.898, 6.554, 18.978], [9.902, 7.657, 22.704], [9.904, 6.408, 21.12], [4.654, 6.36, 23.076], [6.402, 2.405, 22.703], [6.4, 1.156, 21.117], [1.152, 1.11, 23.07], [3.118, 1.133, 18.978], [8.151, 8.802, 23.128], [10.055, 5.289, 17.395], [6.4, 6.404, 21.12], [6.448, 7.956, 17.453], [9.903, 2.405, 22.703], [2.902, 7.658, 22.708], [6.784, 2.423, 17.153], [8.214, 5.259, 19.398], [1.153, 4.996, 21.605], [6.404, 9.127, 21.312], [4.654, 4.994, 21.602], [8.153, 1.109, 23.074], [0.931, 9.288, 17.811], [8.153, 4.992, 21.602], [2.902, 6.408, 21.123], [2.903, 2.405, 22.7], [8.154, 10.243, 21.6], [4.653, 3.551, 23.128], [2.469, 2.769, 17.975], [1.096, 3.663, 13.82], [6.133, 1.343, 14.743], [4.13, 5.603, 14.664], [2.592, 1.36, 15.206], [8.964, 1.489, 15.53], [1.37, 4.015, 15.477], [0.395, 4.859, 12.734], [2.384, 8.478, 15.618], [6.26, 2.787, 12.593], [2.811, 6.499, 12.176], [2.583, 3.15, 12.822], [1.029, 7.858, 19.355], [1.151, 4.134, 17.58], [6.275, 5.007, 17.67], [6.316, 4.202, 11.57], [9.433, 6.019, 14.83], [8.43, 3.952, 15.752]]}, "run_times": ["melt and quench of 2 cells with the learned potential PET-MAD, 64 runs (162 atoms): 2,515 to 5,271 s each on 4 vCPUs (AMD EPYC, Intel Xeon).", "r²SCAN relaxation, 128 runs (162 atoms): 84 to 915 s each on 16 vCPUs (AMD EPYC, Intel Xeon).", "HSE06 single point, 4 runs (162 atoms): 379 to 1,149 s each on 16 vCPUs (AMD EPYC, Intel Xeon)."]}